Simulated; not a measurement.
{"formula": "MgRh6SiAs3", "space_group": "P-6m2", "property": "orbital make-up of the electronic states", "method": {"name": "r²SCAN, with Löwdin's projections of the states", "program": "our DFT code", "known_error": "In our tests on 61 crystals, our DFT code and VASP agreed within 0.05 eV on a centre and 1 point on a share nine times in ten, but another choice of orbitals often changes a share by 10 to 60% of itself, and typically moves a centre by 0.1 eV, or by 0.3 for an early metal's d and 0.7 for a metal's p."}, "notes": ["Our DFT code projects the states on free atoms' orbitals, made orthogonal by Löwdin's method, and our own script averages over energy, so counts and shares are approximate.", "A shell's centre is the mean energy of the middle 80% of its filled states, over all its element's atoms, and its marks are the means around their 10% and 90% points. Its count includes its share of the bonds, so a formally empty shell has one too.", "Energies are from the Fermi level, and states are counted down to −12 eV, or −17 for Si 3p, As 4s and As 4p. A shell may have gaps between its marks, so its centre is a mean and needn't be a level. Weight in a distant band can pull a mark far out, and the centre too.", "Densities of states are of both spins, and are converged to about 5%, except beside narrow peaks and in dips. Those at the Fermi level are averaged over about 0.1 eV, so beside a steep edge they take in its tail.", "The rest of the states lies in shells that aren't named, such as most elements' outer s, or in no orbital, as between the atoms. Most metals' empty p shells aren't projected on, so their neighbours' counts and shares take in part of that weight."], "structure": {"cell": {"a": 7.218, "c": 3.615}, "sites": [["Mg", "1a", 0, 0, 0], ["Rh", "3j", 0.5334, 0.4666, 0], ["Rh", "3k", 0.199, 0.801, 0.5], ["Si", "1c", "1/3", "2/3", 0], ["As", "3k", 0.8136, 0.1864, 0.5]], "relaxed_in": "r²SCAN", "starting_structure": "a calculated one, made by putting other elements into a structure from the Materials Project or the Crystallography Open Database and relaxing it with the learned potential PET-OMat"}, "values": {"filled_shells": {"Rh 4d": {"electrons_per_atom": 8.3, "centre_eV": -2.99, "lower_mark_eV": -5.6, "upper_mark_eV": -1.1}, "Si 3p": {"electrons_per_atom": 2.7, "centre_eV": -4.8, "lower_mark_eV": -6.6, "upper_mark_eV": -2.0}, "As 4s": {"electrons_per_atom": 1.6, "centre_eV": -12.38, "lower_mark_eV": -13.5, "upper_mark_eV": -7.1}, "As 4p": {"electrons_per_atom": 3.5, "centre_eV": -4.93, "lower_mark_eV": -6.9, "upper_mark_eV": -1.7}}, "states_at_the_fermi_level_per_eV_per_atom": 0.43, "mean_states_per_eV_per_atom_in_ranges_from_the_fermi_level": {"−1.5 to 0 eV": 0.61, "−0.3 to 0 eV": 0.4, "0 to 0.3 eV": 0.4, "0 to 1.5 eV": 0.36}, "shares_at_the_fermi_level_percent": {"Rh 4d": 69, "As 4p": 18, "As 4s": 3, "Si 3p": 3, "the rest": 7}, "states_at_the_fermi_level_per_eV_per_atom_of_its_element": {"Rh 4d": 0.54, "Si 3p": 0.13, "As 4s": 0.053, "As 4p": 0.28}}, "ground_state": {"method": "r²SCAN", "program": "our DFT code", "energy_above_hull_meV_per_atom": 0, "magnetic_order": "none"}, "notes_on_the_results": {"notes": ["Within 1.5 eV of the Fermi level the density of states, per eV and atom and averaged over about 0.1 eV, is highest (1.51) at the lower end of that range. Within 1.5 eV of the Fermi level it is lowest (0.19) at +1.20 eV."]}, "run_times": {"this_property": ["Our DFT code, r²SCAN single point with density of states (11 atoms, 360 k-points, 2,178-point k-mesh for the density of states): 30 s on 16 vCPUs (AMD EPYC)."]}}